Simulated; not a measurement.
{"material": "amorphous SiO₂/largely crystalline HfO₂ with an oxide layer of 75% U and 25% Yb", "family": "dipole layers between amorphous silica and largely crystalline hafnia", "design": {"dopant": "U", "codopant": "Yb", "share": 25}, "added_cations_1e14_per_cm2": {"U": 5.44, "Yb": 1.81}, "method": "Learned potentials made this structure. NEP89 quenched the two films, and PET-MAD relaxed them, and then, with every mass set to 25 u, melted the middle of the stack at 5000 K, held it at 3200 K for 4.5 ps, cooled it to 1400 K in 9 ps and then to 100 K, and relaxed it. r²SCAN in VASP at 420 eV (PAW, Γ point, dipole correction) then relaxed it for up to 12 steps, towards 0.12 eV/Å. Atoms tagged 0 stayed where the potentials put them, and those tagged 2 moved as one body. A threshold shift is the vacuum step of a blank, which is the same stack with a layer of HfO₂, less this stack's. The learned potential is poor for open 4f shells, so it melted Lu in place of Yb, and only the DFT relaxation tells the two apart. There Yb is trivalent, with its 4f electrons held in the core, so their levels are left out of the gap. Our DFT code has no PAW file of Eu, Gd or Yb with 4f in the core, so VASP calculated these cells. The undoped ones are our DFT code's.", "check_against_measurements": "This method missed its check: for six elements, differences between mean shifts were 0.32 V off, where 0.25 was allowed and predicting no change gives 0.44. That supports a large change's direction, and not its size. The other quantities are unchecked. No measured shift was compared for U. No measured shift was compared for Yb.", "limits": "There is no silicon channel, gate metal or fixed charge, and the layer was put at the interface by hand. The potentials have no explicit long-range electrostatics. PET-MAD's energies favour large dipoles more than r²SCAN's do, so it probably exaggerates differences between layers. The slab's free faces can set its gap. The melt's height is fixed by an assumed volume for each oxide, which the added thickness mostly repeats.", "note": "This is one small glass. Its step scatters from glass to glass by 0.6 to 1.2 V, depending on the layer, so only the mean of many is a prediction. A state's shares are of its weight inside VASP's PAW spheres, and another division would give other shares.", "zero_of_the_shifts": "The blank only adds HfO₂ to HfO₂, which should shift nothing, yet its vacuum step lies 0.26 ± 0.05 V from that of the stack with no layer, for an unknown cause. So the zero of these shifts is unsure by about that much, and those from the blank were mostly more negative than the measured ones. This layer's mean shift is negative from the blank and positive from the stack with no layer, so the calculation doesn't show which way it moves a threshold.", "threshold_shift_of_all_cells_V": {"mean": -0.079, "standard_error": 0.065, "cells": 127, "mean_from_the_stack_with_no_layer": 0.186}, "r2SCAN": {"vacuum_step_hafnia_less_silica_eV": -1.02, "slab_gap_eV": 1.68, "highest_filled_state_shares": {"O": 0.94, "Si": 0.0, "Hf": 0.06, "U": 0.0, "Yb": 0.0}, "lowest_empty_state_shares": {"O": 0.04, "Si": 0.0, "Hf": 0.01, "U": 0.96, "Yb": 0.0}, "threshold_shift_V": 0.004, "largest_force_left_eV_per_angstrom": 0.167, "dopants": {"U": {"effective_coordination_number": 4.25, "oxygen_bond_angstrom": 1.998, "share_of_its_oxygens_on_Si": 0.0, "share_of_its_oxygens_on_Hf": 0.64}, "Yb": {"effective_coordination_number": 4.53, "oxygen_bond_angstrom": 2.151, "share_of_its_oxygens_on_Si": 0.3, "share_of_its_oxygens_on_Hf": 0.4}}, "Si_O_Si_bridges": 45, "oxygens_on_one_Si": 6, "O_O_bonds": 0}, "structure_from_the_learned_potentials": {"cell_angstrom": [10.5, 10.5, 31.0], "elements": "O Si O O O Si Si Si Si O O Si O O O O Si O O O O O O Si O Si O O O O O Si O O O O Si O O Si O O Si O Si Si O O O Si Si Si Si O Si Si O Si O O O Si Si O O O O O O O O O O Hf O O O Hf Hf Hf O O O Hf O O O O Hf Hf Hf Hf O Hf Hf O O O O O Hf Hf O O O Hf Hf Hf O O O O O O O Hf O O O O O O O Hf O O Hf Hf Hf O O Hf O O O O Hf O O O O O O Hf O O O O O O O O U O O O Yb U U U O U O O O O O O O O U O Yb", "tags": "10011101111111000001100011010111011110101011100001010001110100000111000122221112212121111111212211222121222122221112111221121212211122112211221211111111111111111111111111111", "positions_angstrom": [[4.718, 9.071, 12.714], [4.524, 10.298, 6.152], [1.972, 4.996, 6.698], [3.151, 0.103, 9.926], [1.97, 5.182, 10.871], [2.502, 1.215, 10.874], [3.104, 3.962, 7.268], [1.725, 6.568, 11.683], [5.872, 8.923, 11.583], [3.215, 7.135, 12.025], [8.145, 6.25, 13.175], [0.738, 10.207, 12.726], [1.11, 0.711, 11.495], [7.67, 2.77, 10.54], [4.598, 0.019, 7.79], [3.506, 0.895, 5.489], [0.924, 6.164, 7.163], [7.426, 4.479, 6.545], [9.435, 8.549, 8.862], [9.465, 5.188, 15.149], [7.073, 9.914, 12.001], [1.912, 10.171, 7.094], [0.801, 6.593, 8.732], [9.848, 1.529, 6.496], [0.906, 6.315, 13.018], [7.804, 6.462, 11.598], [3.828, 8.836, 5.928], [8.645, 1.337, 12.459], [4.62, 3.964, 6.601], [8.868, 3.395, 18.034], [4.291, 3.831, 11.174], [10.28, 7.427, 9.734], [3.237, 8.404, 8.447], [3.542, 1.496, 12.126], [4.253, 3.236, 13.837], [1.499, 3.482, 13.448], [3.332, 8.31, 13.138], [7.57, 10.186, 7.745], [6.12, 2.271, 12.48], [2.565, 8.672, 6.972], [0.936, 7.74, 10.824], [9.697, 3.078, 6.903], [7.684, 2.58, 12.156], [6.592, 7.502, 11.525], [4.584, 2.743, 12.347], [2.15, 1.126, 6.372], [9.974, 0.565, 7.81], [9.91, 5.659, 6.779], [6.497, 2.114, 7.132], [2.956, 4.09, 10.244], [7.138, 0.727, 6.562], [8.569, 10.428, 11.698], [8.919, 4.444, 7.251], [8.658, 4.427, 8.87], [4.135, 9.626, 9.075], [7.352, 4.148, 9.768], [5.315, 9.192, 10.072], [8.181, 4.941, 14.169], [6.092, 4.233, 8.747], [9.797, 9.542, 12.29], [2.488, 2.455, 7.268], [8.942, 10.105, 8.628], [6.124, 3.7, 7.204], [1.508, 7.546, 6.489], [8.492, 1.073, 5.717], [7.104, 5.155, 10.978], [8.721, 0.156, 10.112], [9.08, 6.764, 10.638], [3.309, 4.565, 8.734], [6.03, 0.002, 5.616], [0.724, 1.404, 5.639], [2.24, 2.629, 10.14], [3.574, 2.955, 23.693], [5.324, 4.072, 23.974], [0.078, 5.482, 23.492], [5.318, 5.443, 25.443], [10.021, 8.711, 14.982], [1.858, 3.127, 19.999], [7.078, 5.541, 21.275], [7.077, 1.489, 25.084], [7.075, 0.232, 23.502], [3.911, 7.558, 20.854], [1.823, 0.192, 25.456], [2.958, 4.969, 17.52], [7.072, 8.206, 23.685], [5.512, 9.376, 21.949], [1.786, 9.382, 21.868], [0.176, 0.64, 17.634], [6.549, 5.281, 18.081], [8.654, 2.983, 19.964], [10.48, 5.493, 21.404], [3.461, 5.717, 21.308], [3.563, 5.483, 23.493], [10.284, 4.156, 16.863], [8.828, 4.07, 23.977], [8.821, 5.445, 25.444], [6.62, 6.651, 19.58], [10.332, 9.048, 19.75], [8.83, 0.193, 25.454], [5.325, 0.193, 25.457], [5.322, 9.323, 23.984], [3.679, 9.497, 21.14], [3.572, 0.231, 23.5], [8.841, 9.62, 21.943], [0.077, 2.956, 23.695], [3.568, 6.734, 25.078], [1.825, 4.073, 23.981], [0.108, 10.456, 21.26], [0.076, 0.233, 23.496], [0.071, 8.207, 23.688], [5.328, 2.636, 25.504], [1.817, 7.886, 25.508], [8.928, 6.627, 20.802], [2.743, 9.483, 19.299], [6.838, 0.992, 18.409], [3.576, 1.486, 25.084], [8.375, 0.474, 15.629], [8.152, 6.206, 17.53], [2.72, 0.984, 15.689], [1.827, 2.635, 25.511], [5.323, 7.883, 25.506], [6.954, 1.932, 21.23], [6.203, 8.462, 15.576], [7.07, 6.736, 25.073], [3.243, 2.006, 18.664], [7.067, 5.482, 23.488], [8.568, 7.604, 18.925], [8.823, 9.324, 23.98], [0.077, 1.484, 25.084], [4.927, 5.9, 17.003], [1.477, 6.608, 20.764], [5.366, 3.342, 15.571], [7.079, 2.957, 23.69], [8.818, 7.886, 25.505], [9.144, 1.088, 20.297], [1.907, 4.27, 21.81], [1.821, 9.324, 23.981], [3.57, 8.206, 23.694], [1.372, 3.771, 18.132], [0.612, 0.548, 14.101], [1.821, 5.444, 25.455], [8.826, 2.636, 25.511], [7.011, 4.178, 19.801], [0.071, 6.738, 25.078], [5.639, 3.441, 17.622], [5.252, 4.854, 21.796], [10.49, 6.807, 18.469], [3.26, 7.794, 14.665], [2.957, 6.973, 18.039], [2.005, 9.232, 12.926], [6.872, 4.592, 15.084], [5.676, 1.428, 15.96], [6.877, 10.058, 16.414], [1.357, 8.724, 16.879], [1.387, 5.505, 16.328], [8.596, 9.04, 17.388], [4.261, 7.927, 16.5], [7.118, 0.09, 20.997], [1.454, 8.036, 18.958], [10.387, 10.087, 16.219], [3.443, 3.625, 16.119], [4.988, 1.441, 18.354], [1.382, 1.421, 20.788], [4.856, 0.462, 20.17], [5.08, 9.747, 17.444], [8.295, 3.712, 13.112], [8.66, 4.245, 21.834], [0.304, 2.655, 15.799], [3.383, 4.614, 19.586], [10.46, 3.896, 20.185], [2.057, 2.306, 14.652], [7.349, 9.104, 19.853], [0.533, 6.789, 14.915]]}, "structure_after_r2SCAN": {"cell_angstrom": [10.5, 10.5, 31.0], "elements": "O Si O O O Si Si Si Si O O Si O O O O Si O O O O O O Si O Si O O O O O Si O O O O Si O O Si O O Si O Si Si O O O Si Si Si Si O Si Si O Si O O O Si Si O O O O O O O O O O Hf O O O Hf Hf Hf O O O Hf O O O O Hf Hf Hf Hf O Hf Hf O O O O O Hf Hf O O O Hf Hf Hf O O O O O O O Hf O O O O O O O Hf O O Hf Hf Hf O O Hf O O O O Hf O O O O O O Hf O O O O O O O O U O O O Yb U U U O U O O O O O O O O U O Yb", "tags": "10011101111111000001100011010111011110101011100001010001110100000111000122221112212121111111212211222121222122221112111221121212211122112211221211111111111111111111111111111", "positions_angstrom": [[4.715, 9.149, 12.686], [4.524, 10.298, 6.152], [1.972, 4.996, 6.698], [3.153, 0.114, 9.925], [1.969, 5.225, 10.91], [2.582, 1.256, 10.888], [3.104, 3.962, 7.268], [1.72, 6.61, 11.728], [5.888, 9.012, 11.57], [3.216, 7.186, 12.045], [8.071, 6.362, 13.152], [0.767, 10.28, 12.738], [1.196, 0.767, 11.534], [7.627, 2.822, 10.591], [4.598, 0.019, 7.79], [3.506, 0.895, 5.489], [0.924, 6.164, 7.163], [7.426, 4.479, 6.545], [9.435, 8.549, 8.862], [9.408, 5.4, 15.138], [7.079, 10.007, 12.01], [1.912, 10.171, 7.094], [0.801, 6.593, 8.732], [9.848, 1.529, 6.496], [0.925, 6.44, 13.097], [7.786, 6.533, 11.56], [3.828, 8.836, 5.928], [8.654, 1.419, 12.477], [4.62, 3.964, 6.601], [8.504, 3.92, 17.97], [4.296, 3.922, 11.22], [10.294, 7.438, 9.736], [3.237, 8.404, 8.447], [3.654, 1.537, 12.112], [4.176, 3.354, 13.875], [1.446, 3.45, 13.395], [3.352, 8.368, 13.143], [7.57, 10.186, 7.745], [6.146, 2.452, 12.615], [2.565, 8.672, 6.972], [0.944, 7.763, 10.831], [9.697, 3.078, 6.903], [7.702, 2.682, 12.212], [6.604, 7.597, 11.465], [4.596, 2.845, 12.402], [2.15, 1.126, 6.372], [9.974, 0.565, 7.81], [9.91, 5.659, 6.779], [6.497, 2.114, 7.132], [2.968, 4.146, 10.266], [7.138, 0.727, 6.562], [8.581, 10.515, 11.696], [8.919, 4.444, 7.251], [8.658, 4.427, 8.87], [4.135, 9.626, 9.075], [7.346, 4.179, 9.772], [5.341, 9.264, 10.06], [8.159, 5.073, 14.147], [6.092, 4.233, 8.747], [9.829, 9.646, 12.278], [2.488, 2.455, 7.268], [8.942, 10.105, 8.628], [6.124, 3.7, 7.204], [1.508, 7.546, 6.489], [8.492, 1.073, 5.717], [7.09, 5.224, 10.949], [8.725, 0.19, 10.104], [9.096, 6.788, 10.646], [3.309, 4.565, 8.734], [6.03, 0.002, 5.616], [0.724, 1.404, 5.639], [2.293, 2.668, 10.167], [3.343, 3.355, 23.564], [5.093, 4.472, 23.845], [-0.154, 5.882, 23.363], [5.087, 5.842, 25.314], [9.727, 8.94, 14.888], [1.638, 3.452, 19.988], [6.855, 5.874, 21.164], [6.846, 1.888, 24.954], [6.844, 0.632, 23.372], [3.724, 7.894, 20.701], [1.592, 0.592, 25.326], [2.79, 5.189, 17.509], [6.841, 8.606, 23.555], [5.274, 9.771, 21.822], [1.566, 9.739, 21.735], [0.089, 0.772, 17.587], [6.674, 5.338, 17.956], [8.441, 3.303, 19.942], [10.26, 5.863, 21.28], [3.246, 6.072, 21.23], [3.332, 5.882, 23.363], [10.159, 4.389, 16.828], [8.597, 4.47, 23.848], [8.59, 5.845, 25.315], [6.5, 6.845, 19.358], [10.148, 9.284, 19.623], [8.599, 0.593, 25.324], [5.094, 0.593, 25.328], [5.091, 9.723, 23.855], [3.448, 9.806, 21.002], [3.34, 0.631, 23.371], [8.607, 9.983, 21.803], [-0.154, 3.355, 23.565], [3.337, 7.134, 24.948], [1.594, 4.473, 23.851], [-0.12, 10.746, 21.108], [-0.155, 0.633, 23.367], [-0.16, 8.607, 23.558], [5.097, 3.035, 25.374], [1.586, 8.286, 25.378], [8.678, 6.982, 20.766], [2.496, 9.759, 19.136], [6.557, 1.116, 18.249], [3.345, 1.886, 24.954], [8.25, 0.818, 15.59], [8.052, 6.596, 17.393], [2.602, 1.218, 16.01], [1.596, 3.035, 25.382], [5.091, 8.283, 25.376], [6.756, 2.264, 21.052], [6.266, 8.637, 15.534], [6.838, 7.136, 24.944], [3.051, 2.398, 18.769], [6.836, 5.881, 23.359], [8.363, 7.909, 18.864], [8.592, 9.723, 23.851], [-0.154, 1.884, 24.955], [4.925, 5.809, 16.829], [1.3, 6.978, 20.745], [5.201, 3.712, 15.606], [6.848, 3.356, 23.561], [8.587, 8.285, 25.375], [8.903, 1.374, 20.105], [1.668, 4.642, 21.724], [1.589, 9.723, 23.852], [3.339, 8.606, 23.564], [1.185, 4.016, 18.108], [0.655, 0.627, 14.126], [1.59, 5.843, 25.325], [8.595, 3.036, 25.381], [6.802, 4.448, 19.78], [-0.16, 7.137, 24.948], [5.471, 3.503, 17.659], [5.032, 5.215, 21.692], [10.324, 6.955, 18.559], [3.36, 7.868, 14.673], [2.894, 7.211, 17.875], [1.985, 9.257, 13.012], [6.864, 4.714, 15.083], [5.467, 1.71, 15.874], [6.729, 10.363, 16.292], [0.972, 8.7, 16.738], [1.21, 5.725, 16.345], [8.368, 9.398, 17.324], [4.413, 7.912, 16.434], [6.889, 0.398, 20.836], [1.288, 8.236, 18.839], [10.192, 10.291, 16.126], [3.245, 3.828, 16.115], [4.621, 1.574, 18.1], [1.1, 1.757, 20.727], [4.627, 0.718, 19.973], [4.909, 9.928, 17.215], [8.362, 3.829, 13.125], [8.444, 4.589, 21.728], [0.175, 2.872, 15.79], [3.131, 4.964, 19.545], [10.233, 4.228, 20.099], [1.995, 2.424, 14.749], [7.093, 9.336, 19.752], [0.411, 7.065, 14.944]]}, "run_times": ["melt and quench of 2 cells with the learned potential PET-MAD, 64 runs (173 atoms): 2,969 to 5,810 s each on 4 vCPUs (AMD EPYC, Intel Xeon).", "r²SCAN relaxation in VASP, 127 runs (173 atoms): 1,730 to 6,597 s each on 16 vCPUs (AMD EPYC, Intel Xeon).", "HSE06 single point in VASP, 4 runs (173 atoms): 1,782 to 3,195 s each on 16 vCPUs (AMD EPYC, Intel Xeon).", "r²SCAN relaxation in VASP, with no result as it passed its time limit: 24,004 s on 16 vCPUs (Intel Xeon)."]}